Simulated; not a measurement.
{"formula": "AlCl3", "space_group": "C2/m", "property": "refractive index and optical absorption", "method": {"name": "r²SCAN+rVV10 by independent particles, moved to HSE06's gap, without excitons, local fields, phonons or spin–orbit coupling", "program": "dft", "known_error": "In our tests on 54 crystals with direct gaps over 1.2 eV, it missed the refractive index measured below the gap by 3% on average, while Abbe numbers were about a quarter too high, and absorption near the edge was often only half the measured."}, "notes": ["Local fields would lower the index and the absorption most for light polarised perpendicular to its layers. In our tests on four layered semiconductors, that index less the one within the layers was 0.2 to 0.6 too high, so a large birefringence may be half the real one, and a small one many times too small or of the wrong sign.", "The onsets rest on HSE06's gap, which is too narrow in such halides, and leave out excitons, which lower a real edge and so take back part of that error. In our tests on five, that gap lay from 1.5 eV under the measured edge of absorption to 0.3 above it.", "Coordinates of k are in the reciprocal axes of the conventional cell.", "The remaining notes are on the crystal's structure and ground state.", "The gap of a halide in r²SCAN+rVV10 is typically 25 to 35% too narrow, by our tests."], "values": {"refractive_index_at_long_wavelengths": 1.78, "electronic_permittivity": 3.17, "refractive_index_at_589_nm": 1.8, "refractive_index_at_589_nm_by_polarisation": {"perpendicular to the ab plane": 1.78, "along a": 1.81, "along b": 1.81}, "birefringence_at_long_wavelengths": 0.03, "birefringence_at_589_nm": 0.033, "abbe_number": 52, "onset_of_direct_absorption_at_1_per_μm_eV": 7.04, "onset_above_band_gap_eV": 0.45, "onset_of_direct_absorption_at_10_per_μm_eV": 7.34, "direct_absorption_at_589_nm_per_μm": 0, "efficiency_of_an_ideal_solar_cell_0.5_μm_thick_by_direct_absorption_percent": 0.0}, "measured": ["Measured: refractive index 1.56 (at 589 nm)."], "structure": {"cell": {"a": 5.924, "b": 10.254, "c": 6.12, "beta": 108.36}, "sites": [["Al", "4g", 0, 0.1665, 0], ["Cl", "4i", 0.2165, 0, 0.2294], ["Cl", "8j", 0.2478, 0.1783, 0.7727]], "relaxed_in": "r²SCAN+rVV10", "starting_structure": "a measured one from the Crystallography Open Database"}, "ground_state": {"method": "r²SCAN+rVV10", "program": "dft", "energy_above_hull_meV_per_atom": 0, "magnetic_order": "none"}, "notes_on_the_results": {"notes": ["Every transition is moved up by 0.82 eV, which makes the least direct gap 6.67 eV, as in HSE06. The band gap in HSE06 is 6.58 eV, and without phonons nothing is absorbed between the two.", "The transition across r²SCAN+rVV10's least direct gap, at the zone-boundary point k = (0, 1, 0), is forbidden or nearly so: its Kane energy 2|p|²/m is under 0.01 eV. The first transition at that point whose mean Kane energy is 1 eV or more lies 1.31 eV higher.", "Direct absorption that is under 1 per μm, but can still matter in a thick piece, begins at the least direct gap of 6.67 eV.", "The polarisations' onsets lie close together: their spread, from where one reaches 1 per μm to where all do, is 0.07 eV.", "Up to 14 eV, the mean ε₂, smoothed, has peaks of 2.2 at 8.1 eV and 10 at 10.8 eV."]}, "run_times": {"this_property": ["HSE06 single point with band energies (8 atoms, 30 k-points, bands at 6 k-points): 10 s on 16 vCPUs (AMD EPYC).", "r²SCAN+rVV10 single point with independent-particle optics, 2 runs (8 atoms, 96 k-points): 13 s (1 k-point for the optics, 22 empty bands) and 3.2 min (37 empty bands) on 4 vCPUs.", "Together these used 16 vCPU-minutes."]}}